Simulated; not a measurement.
{"formula": "Ca3Au6Zn5", "space_group": "Pmmn", "property": "electric field gradients and quadrupole couplings", "method": {"name": "r²SCAN", "program": "dft", "known_error": "These runs use's own PAW data, which differ from the ground state's."}, "notes": ["The gradients are for atoms at rest. Vzz is the tensor's principal value of largest size. A coupling is the size of eQVzz/h, for the isotope's tabulated quadrupole moment Q (Stone, IAEA, INDC(NDS)-0833, 2021). A site's number counts its element's sites in the structure's order.", "Spin–orbit coupling is left out, which can move the gradients at and beside Au. In our tests it moved some heavy elements' by next to nothing, and Bi's in Bi₂Se₃ by over half."], "caution": "Some of these results are doubtful; see the notes after them.", "structure": {"origin_choice": 2, "cell": {"a": 4.454, "b": 13.365, "c": 9.098}, "sites": [["Ca", "2a", 0.25, 0.25, 0.2451], ["Ca", "4e", 0.25, 0.551, 0.2492], ["Au", "2b", 0.25, 0.75, 0.0529], ["Au", "2b", 0.25, 0.75, 0.4295], ["Au", "4e", 0.25, 0.1163, 0.9669], ["Au", "4e", 0.25, 0.5788, 0.6162], ["Zn", "2a", 0.25, 0.25, 0.7474], ["Zn", "4e", 0.25, 0.1179, 0.5327], ["Zn", "4e", 0.25, 0.578, 0.898]], "relaxed_in": "r²SCAN", "starting_structure": "a calculated one from the Alexandria database"}, "values": {"sites": {"Ca1": {"Vzz_1e21_V_per_m2": 1.19, "asymmetry": 0.39, "isotope": "43Ca", "quadrupole_coupling_size_MHz": 1.18, "highest_NQR_line_MHz": 0.248}, "Ca2": {"Vzz_1e21_V_per_m2": 0.81, "asymmetry": 0.84, "isotope": "43Ca", "quadrupole_coupling_size_MHz": 0.796, "highest_NQR_line_MHz": 0.158}, "Au1": {"Vzz_1e21_V_per_m2": 19.3, "asymmetry": 0.19, "Vzz_axis": "along c", "isotope": "197Au", "quadrupole_coupling_size_MHz": 255, "highest_NQR_line_MHz": 128}, "Au2": {"Vzz_1e21_V_per_m2": 8.68, "asymmetry": 0.93, "Vzz_axis": "along c", "isotope": "197Au", "quadrupole_coupling_size_MHz": 115, "highest_NQR_line_MHz": 65.1}, "Au3": {"Vzz_1e21_V_per_m2": 20.6, "asymmetry": 0.57, "Vzz_axis": "at 70° to its shortest bond (to Zn)", "isotope": "197Au", "quadrupole_coupling_size_MHz": 273, "highest_NQR_line_MHz": 143}, "Au4": {"Vzz_1e21_V_per_m2": -15.8, "asymmetry": 0.18, "Vzz_axis": "at 30° to its shortest bond (to Zn)", "isotope": "197Au", "quadrupole_coupling_size_MHz": 209, "highest_NQR_line_MHz": 105}, "Zn1": {"Vzz_1e21_V_per_m2": null}, "Zn2": {"Vzz_1e21_V_per_m2": 4.06, "asymmetry": 0.48, "isotope": "67Zn", "quadrupole_coupling_size_MHz": 12.0, "highest_NQR_line_MHz": 3.45}, "Zn3": {"Vzz_1e21_V_per_m2": -3.34, "asymmetry": 0.7, "isotope": "67Zn", "quadrupole_coupling_size_MHz": 9.84, "highest_NQR_line_MHz": 2.74}}}, "ground_state": {"method": "r²SCAN", "program": "dft", "energy_above_hull_meV_per_atom": 18, "magnetic_order": "none"}, "notes_on_the_results": {"notes": ["In 10²¹ V/m², Vzz comes out as +0.48 (asymmetry 0.09) at Zn1. That isn't given as a value, since it changes much with the k-points.", "At Au2, a coarser mesh of k-points changes the gradient by 5%.", "By Löwdin's projections in the DFT code, Au1's d orbitals hold 9.76 electrons, and dxy + dx²−y² − (dxz + dyz)/2 − dz² is −0.03, with z along the axis of Vzz; Au3's d orbitals hold 9.74 electrons, and dxy + dx²−y² − (dxz + dyz)/2 − dz² is −0.01, with z along the axis of Vzz; Au4's d orbitals hold 9.74 electrons, and dxy + dx²−y² − (dxz + dyz)/2 − dz² is +0.01, with z along the axis of Vzz. These counts move charge from anions to cations, so they compare only between sites with like neighbours, and to about 0.03 electron. A positive imbalance makes Vzz more positive, but uneven p orbitals, which aren't counted, often outweigh it.", "The gradient at Au1, Au2, Au3 and Au4 is less sure than the known error says. Those of linear gold(I) were 11 to 38% too small, and those of square-planar gold(III) up to 1.9 mm/s off, most of all where the measured one is near zero.", "At Ca1, Ca2, Zn2 and Zn3, a coarser mesh of k-points may change the gradient by up to a quarter, or by 0.04 × 10²¹ V/m² where it is small.", "Where the asymmetry is near 1, Vzz's sign and axis say little."]}, "run_times": {"this_property": ["r²SCAN single point with electric field gradients (28 atoms, 192 k-points): 84 s on 4 vCPUs (Intel Xeon).", "r²SCAN single point with electric field gradients on a coarser k-mesh as a check (28 atoms, 135 k-points): 78 s on 4 vCPUs (Intel Xeon).", "r²SCAN single point (28 atoms, 162 k-points): 75 s on 16 vCPUs (Intel Xeon).", "Together these used 31 vCPU-minutes."]}}